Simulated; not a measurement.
{"formula": "Tb2Rh3Ge5", "space_group": "Ibam", "property": "plasma frequency and Fermi velocity", "method": {"name": "r²SCAN", "program": "Our DFT code and BoltzTraP2 26.3.1", "known_error": "In our tests on 28 metals, its plasma frequencies missed the measured ones by 13% in the median and were mostly too high, most of all in the magnets Fe and FeSn, at 1.7 and 2.6 times the measured."}, "notes": ["BoltzTraP2 interpolated the bands from 11144 irreducible k-points. The sums over the Fermi surface are at 300 K, without spin–orbit coupling. The plasma frequency is Drude's, unscreened. All electrons are taken to have one mean free path λ, which isn't calculated. Correlations that make electrons heavier are left out.", "These are the figures of the magnetic order that is given, and can change much with that order.", "The remaining notes are on the crystal's structure and ground state.", "Tb is calculated as trivalent, with its 4f electrons held in the core, so their moment and levels are left out. Its PAW file is pslibrary's, regenerated with an added f projector that was set by agreement with VASP."], "caution": "The crystal's structure or ground state is in some doubt; see the notes after the results.", "structure": {"cell": {"a": 10.049, "b": 11.871, "c": 5.943}, "sites": [["Tb", "8j", 0.229, 0.3657, 0], ["Rh", "4a", 0, 0, 0.25], ["Rh", "8j", 0.1068, 0.642, 0], ["Ge", "4b", 0.5, 0, 0.25], ["Ge", "8g", 0, 0.2206, 0.25], ["Ge", "8j", 0.1629, 0.0981, 0]], "relaxed_in": "r²SCAN", "starting_structure": "a calculated one from the Materials Project"}, "values": {"plasma_frequency_eV": 2.66, "rms_fermi_velocity_1e5_m_per_s": 3.29, "resistivity_times_mean_free_path_1e-16_ohm_m2": 25.6, "lowest_plasma_frequency_eV": 2.36, "highest_plasma_frequency_eV": 2.9, "resistivity_times_mean_free_path_along_best_axis_1e-16_ohm_m2": 22.2, "resistivity_times_mean_free_path_along_worst_axis_1e-16_ohm_m2": 33.8, "spin_polarisation_of_current_percent": 2}, "ground_state": {"method": "r²SCAN", "program": "our DFT code", "energy_above_hull_meV_per_atom": 0, "magnetic_order_without_4f_moments": "ferromagnetic", "kind_of_order_is_decided_in_this_method": false}, "notes_on_the_results": {"notes": ["The plasma frequency is 2.90 eV along c, 2.70 along b and 2.36 along a, with a root mean square of 2.66.", "The resistivity times λ is 22.2 × 10⁻¹⁶ Ω m² along c, 23.4 along b and 33.8 along a, with a harmonic mean of 25.6.", "The mean plasma frequency is 1.90 eV for the majority spin and 1.86 eV for the minority spin, which add in squares. In these sums the two spins have 0.24 and 0.20 states per eV and atom, with root-mean-square velocities of 3.17 and 3.44 × 10⁵ m/s. With one relaxation time, the current's spin polarisation is 2%, in favour of the majority spin.", "The remaining notes are on the crystal's structure and ground state.", "The crystal's relaxation began in space group C2/c with 20 atoms in the primitive cell, and ended within 0.03 Å of the higher symmetry of space group Ibam.", "The magnetic order is undecided, since the lowest states are too close to rank with confidence. DFT often gives a metal weak moments, outside its 4f shells, that the real one lacks, so this one's may not be real. In the real crystal, ordered 4f spins can induce such weak moments, and set their order."]}, "run_times": {"this_property": ["Our DFT code, r²SCAN single point with band energies, 43 runs (20 atoms, 288 k-points, spin-polarised): from 88 s (bands at 172 k-points) to 12 min (bands at 485 k-points) on 16 vCPUs, summing to 3.2 h.", "BoltzTraP2, band interpolation and Boltzmann transport, 4 runs (20 atoms, 14 bands): from 4 s (72 irreducible k-points) to 8 s (1,240 irreducible k-points) on 4 vCPUs (AMD EPYC), summing to 20 s.", "BoltzTraP2, band interpolation and Boltzmann transport, 2 runs (20 atoms, 14 bands): 40 s (3,928 irreducible k-points) and 5.3 min (11,144 irreducible k-points) on 32 vCPUs (Intel Xeon).", "Together these used 54 vCPU-hours."]}}